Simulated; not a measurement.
{"formula": "InSb3Se6", "space_group": "P2_1/m", "property": "Bader charges", "method": {"name": "r²SCAN+rVV10, with Bader's analysis of the density", "program": "our DFT code", "known_error": "In our tests on over 100 crystals, our DFT code's and VASP's mean charges of an element differed by 0.01 e in the median, and by about 0.3 e at most, in perchlorates, where our DFT code's match a calculation with all the electrons."}, "notes": ["Sites are numbered by element in the order of the structure's list, and are given only where an element's atoms differ by 0.05 e or more.", "A Bader charge is not an oxidation state: in a salt it's usually smaller, and in an alloy it also counts how the atoms share the space.", "Our own script averages the atoms' charges, and gives any maximum of the density on a bond between two like atoms of a non-metal or metalloid to those atoms.", "The values leave out spin–orbit coupling."], "caution": "The crystal's structure or ground state is in some doubt; see the notes after the results.", "values": {"mean_charges_e": {"In": 1.21, "Sb": 0.99, "Se": -0.69}, "charges_of_unlike_sites_e": {"Sb1": 1.02, "Sb2": 1.02, "Sb3": 0.92, "Se1": -0.82, "Se2": -0.62, "Se3": -0.64, "Se4": -0.63, "Se5": -0.77, "Se6": -0.69}, "mean_basin_volumes_Å3": {"In": 16.6, "Sb": 24.8, "Se": 30.7}}, "structure": {"cell": {"a": 9.44, "b": 3.988, "c": 14.643, "beta": 89.5}, "sites": [["In", "2e", 0.1462, 0.25, 0.4466], ["Sb", "2e", 0.3278, 0.25, 0.9621], ["Sb", "2e", 0.5105, 0.25, 0.6373], ["Sb", "2e", 0.9738, 0.25, 0.2013], ["Se", "2e", 0.0237, 0.25, 0.6136], ["Se", "2e", -0.038, 0.25, -0.0893], ["Se", "2e", 0.3213, 0.25, 0.2976], ["Se", "2e", 0.5911, 0.25, 0.9097], ["Se", "2e", 0.6615, 0.25, 0.4854], ["Se", "2e", 0.6984, 0.25, 0.1831]], "relaxed_in": "r²SCAN+rVV10", "starting_structure": "a calculated one from the Alexandria database"}, "ground_state": {"method": "r²SCAN+rVV10", "program": "our DFT code", "energy_above_hull_meV_per_atom": 12, "magnetic_order": "none"}, "notes_on_the_results": {"notes": ["The remaining notes are on the crystal's structure and ground state.", "The crystal's relaxation moved far from the starting structure.", "The ground state's band edges weren't searched for again with spin–orbit coupling, so its gap with that may be too wide.", "In r²SCAN+rVV10, a gap as narrow as this crystal's is often half the real one, or less."]}, "run_times": {"this_property": ["Our DFT code, r²SCAN+rVV10 single point with Bader charges (20 atoms, 72 k-points): 30 s on 16 vCPUs (AMD EPYC)."]}}